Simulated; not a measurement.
{"formula": "Li2(OH)I", "space_group": "Pnma", "property": "point defect", "of": {"defect": "I vacancy"}, "method": {"name": "HSE06 supercell at one k-point, with the atoms held where r²SCAN left them after a search in PBEsol, and corrected for its size", "program": "VASP 6.6.1, with our DFT code for the band gap and the permittivities, and pydefect 0.10.1 for the correction", "known_error": "Seven anion vacancies' levels were 0.5 eV from measured ones on average."}, "notes": ["Charges from +1 to −1 were calculated, in a supercell of 80 atoms whose images lie 12.3 Å apart. There, at one mean-value k-point, away from Γ, VASP relaxed six defect structures with PBEsol, and then, with r²SCAN, the best at each charge that the defect held. A relaxation stops, often at its first step in the second functional, once it is predicted to gain under 4 meV more in the first or 8 meV in the second, and that gain is counted. One that runs out of steps may have up to 50 meV left. The size correction (after Kumagai and Oba) uses a static permittivity of 4.3 to 5.0 by axis.", "The remaining notes are on the crystal's structure and ground state.", "The gap in r²SCAN is typically 20 to 30% too narrow, by our tests.", "With spin–orbit coupling a gap in r²SCAN is usually too narrow, so it needn't be nearer the real one than the gap without."], "caution": "Some of these results are doubtful; see the notes after them.", "structure": {"cell": {"a": 10.335, "b": 5.556, "c": 6.664}, "sites": [["Li", "8d", 0.1095, 0.0004, 0.061], ["O", "4c", 0.4804, 0.25, 0.4177], ["H", "4c", 0.4499, 0.25, 0.2804], ["I", "4c", 0.3258, 0.25, 0.9154]], "relaxed_in": "r²SCAN", "starting_structure": "a calculated one from the Materials Project"}, "values": {"host_band_gap_eV": 5.45, "stable_charges": [1, 0, -1], "transition_levels": [{"charges": "+1/0", "above_valence_band_eV": 4.02, "below_conduction_band_eV": 1.43}, {"charges": "0/-1", "above_valence_band_eV": 5.0, "below_conduction_band_eV": 0.45}]}, "ground_state": {"method": "r²SCAN", "program": "our DFT code", "energy_above_hull_meV_per_atom": 0, "magnetic_order": "none"}, "notes_on_the_results": {"notes": ["VASP then ran HSE06 on three of the defect's structures and on the perfect cell, with the atoms held. Those are the states that were stable in r²SCAN or might become so, and the hybrid hasn't tested any other charge. The valence-band top is the perfect cell's highest level, moved by r²SCAN's step from its k-point to the true top, and the gap of 5.4 eV is HSE06's by our DFT code. These values leave out spin–orbit coupling, which narrows the ground state's gap by 0.24 eV.", "As the Fermi level rises through the gap, the defect's charge goes from +1 to 0, then −1. (+1/0) lies 4.02 eV above the valence-band top and 1.43 eV below the conduction-band bottom. (0/−1) lies 5.00 eV above the valence-band top and 0.45 eV below the conduction-band bottom.", "Counting from the valence-band top, the study from r²SCAN's energies, in the same gap, has (+1/0) at 3.90 eV; (0/−1) at 5.02 eV.", "At a charge of +1, its nearest H (at first 2.75 Å away) moves about 0.05 Å outwards, and its 4 nearest Li (at first 2.81 Å away) move about 0.6 Å outwards. At a charge of 0, with one unpaired electron and 54% of the atoms' spin on four Li, its nearest H (at first 2.75 Å away) moves by under 0.05 Å on average, and its 4 nearest Li (at first 2.81 Å away) move about 0.1 Å inwards. At a charge of −1, its nearest H (at first 2.75 Å away) moves about 0.15 Å inwards, and its 4 nearest Li (at first 2.81 Å away) move about 0.4 Å inwards.", "HSE06 often makes so wide a gap too narrow, by a few tenths of an eV or, in the widest, by over 2 eV, so levels may lie further from one edge or both than is given, and one just inside the true gap may be missed.", "The remaining notes are on the crystal's structure and ground state.", "The competing phase LiI in space group P6_3mc has its ions in tetrahedra, and isn't the usual form, which is rock salt."]}, "run_times": {"this_property": ["Our DFT code, r²SCAN single point (20 atoms, 24 k-points): 11 s on 4 vCPUs (AMD EPYC).", "Our DFT code, HSE06 single point with band energies (20 atoms, 18 k-points, bands at 2 k-points): 52 s on 16 vCPUs (AMD EPYC).", "Our DFT code, r²SCAN single point with band energies (20 atoms, 64 k-points, bands at 4 k-points): 17 s on 4 vCPUs (AMD EPYC).", "Our DFT code, r²SCAN DFPT Γ-point phonons, permittivity and Born charges with their ground state (20 atoms, 24 k-points, further k-points of its own for the field's response): 28 s on 16 vCPUs (AMD EPYC).", "pydefect, finite-size charge corrections, 7 runs: 2 to 3 s each on 4 vCPUs, summing to 18 s.", "Its runs, timed or not, include those on the perfect crystal, and the semilocal search for the defect's structures."]}}